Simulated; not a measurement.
{"formula": "Mg3N2", "space_group": "Ia-3", "property": "point defect", "of": {"defect": "interstitial H"}, "method": {"name": "HSE06 supercell at one k-point, with the atoms held where r²SCAN left them after a search in PBEsol, and corrected for its size", "program": "VASP 6.6.1, with our DFT code for the band gap and the permittivities, and pydefect 0.10.1 for the correction", "known_error": "Hydrogen's levels were 0.09 eV from measured ones on average in eight semiconductors."}, "notes": ["Only its likeliest places were calculated, so a lower one may have been missed. Only the nearest neighbours are listed, so longer bonds may be left out.", "The remaining notes are on the crystal's structure and ground state.", "The gap in r²SCAN is typically 20 to 30% too narrow, by our tests."], "caution": "Some of these results are doubtful; see the notes after them.", "structure": {"cell": {"a": 9.932}, "sites": [["Mg", "48e", 0.0978, 0.139, 0.6323], ["N", "8a", 0, 0, 0], ["N", "24d", 0.2808, 0, 0.25]], "relaxed_in": "r²SCAN", "starting_structure": "a calculated one from the Materials Project"}, "values": {"host_band_gap_eV": 2.75, "stable_charges": [1, -1], "transition_levels": [{"charges": "+1/-1", "above_valence_band_eV": 2.54, "below_conduction_band_eV": 0.21}]}, "ground_state": {"method": "r²SCAN", "program": "our DFT code", "energy_above_hull_meV_per_atom": 0, "magnetic_order": "none"}, "notes_on_the_results": {"notes": ["Charges from +1 to −1 were calculated, in a supercell of 80 atoms whose images lie 9.9 Å apart. There, at one mean-value k-point, away from Γ, VASP relaxed 13 defect structures with PBEsol, and then, with r²SCAN, the best at each charge that the defect held. A relaxation stops, often at its first step in the second functional, once it is predicted to gain under 4 meV more in the first or 8 meV in the second, and that gain is counted. One that runs out of steps may have up to 50 meV left. The size correction (after Kumagai and Oba) uses a static permittivity of 9.7.", "VASP then ran HSE06 on three of the defect's structures and on the perfect cell, with the atoms held. Those are the states that were stable in r²SCAN or might become so, and the hybrid hasn't tested any other charge. The valence-band top is the perfect cell's highest level, moved by r²SCAN's step from its k-point to the true top, and the gap of 2.8 eV is HSE06's by our DFT code.", "As the Fermi level rises through the gap, the defect's charge goes from +1 to −1. (+1/−1) lies 2.54 eV above the valence-band top and 0.21 eV below the conduction-band bottom. It takes more than one electron at once (negative U), and there the charge 0 lies 0.18 eV higher by a hydrogen-like estimate.", "Counting from the valence-band top, the study from r²SCAN's energies, in the same gap, has (+1/−1) at 2.53 eV.", "At a charge of +1, it has 1 N at 1.04 Å. At a charge of −1, it has 4 Mg at 1.80 to 2.01 Å.", "HSE06 often makes so wide a gap too narrow, by a few tenths of an eV or, in the widest, by over 2 eV, so levels may lie further from one edge or both than is given, and one just inside the true gap may be missed."]}, "run_times": {"this_property": ["Our DFT code, r²SCAN single point (40 atoms, 3×3×3 k-mesh): 6 s on 4 vCPUs (Intel Xeon).", "Our DFT code, HSE06 single point with band energies (40 atoms, 3×3×3 k-mesh, bands at 1 k-point): 51 s on 16 vCPUs (AMD EPYC).", "Our DFT code, r²SCAN single point with band energies (40 atoms, 32 k-points, bands at 4 k-points): 11 s on 4 vCPUs (Intel Xeon).", "Our DFT code, r²SCAN DFPT Γ-point phonons, permittivity and Born charges with their ground state (40 atoms, 32 k-points, 32-point k-mesh for the density and further k-points of its own for the field's response): 98 s on 16 vCPUs (AMD EPYC).", "pydefect, finite-size charge corrections, 15 runs: 2 to 3 s each on 4 vCPUs, summing to 34 s.", "Its runs, timed or not, include those on the perfect crystal, and the semilocal search for the defect's structures."]}}